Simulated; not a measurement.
{"formula": "Rb3Li2GaMo4O16", "space_group": "I-42d", "property": "phonon spectrum", "method": {"name": "harmonic phonons by finite displacements in r²SCAN", "program": "The DFT code for the forces and phonopy 4.13 for the interpolation, with our own scripts for the force constants and sums", "known_error": "In our tests of r²SCAN on insulators without moments, the highest optical frequency at Γ, without any longitudinal shift, was typically 1.3% from the measured one (91 crystals) and the entropy at 298 K 1.2% (62), with nine in ten within about 6 and 4%, but one soft polar mode was 30% too low."}, "notes": ["The force constants are from frozen waves at 2 distinct wavevectors, on a superlattice that is at least 11 Å across.", "The LO–TO splitting is from Born charges and ε∞ found by perturbation theory with r²SCAN.", "The sums over the modes are given whether or not the crystal survives to each temperature, and leave out anharmonicity and thermal expansion.", "An instability between the calculated wavevectors could be missed, as could a weak one to a uniform strain.", "The Debye temperature is that of a Debye spectrum with the same mean frequency, and can lie far from the usual one, which rests on the sound waves.", "The dispersion's lines are in the reciprocal axes of the conventional cell, and run from Γ up to the wave that doubles the primitive cell. A point with * is interpolated, which is least sure for the lowest branches, and can make a real mode imaginary. At ζ = 0 the longitudinal modes have their shift for that direction. Only the lowest and the highest modes are listed, and … stands for the rest.", "Wavevectors q are in the reciprocal axes of the conventional cell.", "The remaining notes are on the crystal's structure and ground state.", "In a wide-gap oxide of Ti, V, Nb, Ta, Mo or W, the gap in r²SCAN is typically 0 to 15% below the measured edge of absorption, by our tests."], "values": {"has_imaginary_modes": false, "highest_frequency_cm-1": 962, "optical_frequencies_at_gamma_cm-1": [25, 26, 26, 32, 36, 36, 38, 50, 50, 55, 55, 62, 63, 63, 64, 65, 66, 68, 71, 71, 72, 74, 76, 76, 78, 85, 86, 86, 92, 94, 94, 98, 99, 99, 103, 104, 104, 105, 105, 108, 114, 117, 117, 123, 123, 123, 127, 135, 135, 143, 150, 150, 153, 155, 155, 155, 163, 165, 165, 178, 182, 201, 224, 224, 235, 235, 241, 248, 263, 265, 279, 280, 285, 285, 292, 292, 300, 301, 306, 306, 320, 320, 323, 324, 324, 329, 330, 333, 336, 338, 339, 339, 342, 342, 342, 342, 347, 353, 353, 355, 380, 405, 423, 430, 430, 442, 443, 443, 446, 451, 451, 451, 453, 459, 460, 470, 470, 470, 472, 472, 486, 786, 787, 787, 789, 806, 806, 867, 867, 870, 872, 877, 883, 883, 885, 893, 894, 898, 899, 899, 918, 924, 936, 939, 939, 952, 952, 952, 954, 958, 958, 960, 961], "frequencies_at_zone_boundary_cm-1": {"q = (0, 0, 1)": [40, 40, 40, 40, 44, 44, 47, 47, 47, 47, 52, 52, 58, 58, 60, 60, 63, 63, 66, 66, 69, 69, 71, 71, 73, 73, 76, 76, 83, 83, 90, 90, 91, 91, 95, 95, 98, 98, 104, 104, 104, 104, 106, 106, 114, 114, 122, 122, 133, 133, 134, 134, 139, 139, 146, 146, 151, 151, 153, 153, 173, 173, 189, 189, 212, 212, 214, 214, 252, 252, 256, 256, 274, 274, 276, 276, 290, 290, 296, 296, 298, 298, 319, 319, 324, 324, 325, 325, 330, 330, 335, 335, 341, 341, 343, 343, 344, 344, 346, 346, 356, 356, 360, 360, 415, 415, 425, 425, 443, 443, 449, 449, 456, 456, 459, 459, 461, 461, 469, 469, 473, 473, 484, 484, 790, 790, 796, 796, 799, 799, 870, 870, 874, 874, 880, 880, 881, 881, 885, 885, 908, 908, 921, 921, 943, 943, 943, 943, 954, 954, 955, 955, 955, 955, 960, 960]}, "dispersion_cm-1": {"(ζ, 0, 0)": {"ζ = 0": [0, 0, 0, 25, 26, 26, 32, 36, 37, 38, 50, 51, 55, 55, 62, 63, 63, 64, "…", 954, 958, 959, 960, 961], "ζ = 1/2*": [24, 28, 31, 33, 33, 35, 43, 43, 43, 44, 50, 52, 55, 55, 57, 60, "…", 955, 957, 958, 960, 961], "ζ = 1": [40, 40, 40, 40, 44, 44, 47, 47, 47, 47, 52, 52, 58, 58, 60, 60, 63, 63, 66, 66, 69, 69, 71, 71, 73, 73, 76, 76, 83, 83, "…", 943, 943, 954, 954, 955, 955, 955, 955, 960, 960]}, "(ζ, ζ, 0)": {"ζ = 0": [0, 0, 0, 25, 26, 26, 32, 36, 37, 38, 50, 51, 55, 55, 62, 63, 63, 64, "…", 954, 958, 959, 960, 961], "ζ = 1/4*": [13, 19, 26, 27, 29, 30, 39, 39, 40, 40, 50, 51, 55, 56, 59, "…", 955, 956, 960, 960, 961], "ζ = 1/2*": [26, 26, 31, 31, 35, 35, 40, 40, 45, 45, 51, 51, 55, 55, 59, 59, 61, 61, 68, 68, 68, 68, 74, 74, 75, 75, 77, 77, 81, 81, "…", 949, 949, 953, 953, 954, 954, 958, 958, 960, 960]}, "(0, 0, ζ)": {"ζ = 0": [0, 0, 0, 25, 26, 26, 32, 36, 36, 39, 50, 50, 55, 55, 63, 63, 63, 64, 65, 66, 68, 71, 71, "…", 954, 958, 958, 959, 960, 961], "ζ = 1/2*": [23, 23, 24, 28, 35, 35, 39, 39, 40, 43, 50, 50, 51, 56, 56, 63, 64, 64, 64, 67, 71, 71, 71, "…", 953, 953, 957, 957, 959, 960, 962], "ζ = 1": [40, 40, 40, 40, 44, 44, 47, 47, 47, 47, 52, 52, 58, 58, 60, 60, 63, 63, 66, 66, 69, 69, 71, 71, 73, 73, 76, 76, 83, 83, "…", 943, 943, 954, 954, 955, 955, 955, 955, 960, 960]}}, "density_of_states": {"bin_width_cm-1": 50, "percent_of_modes": [7, 17, 12, 5, 4, 7, 13, 3, 5, 7, 0, 0, 0, 0, 0, 3, 1, 7, 4, 5]}, "mean_frequency_cm-1": 358, "mean_frequency_by_element_cm-1": {"Rb": 69, "Li": 419, "Ga": 249, "Mo": 285, "O": 430}, "debye_temperature_of_the_mean_frequency_K": 687, "widest_gap_cm-1": 299, "branch_groups": [{"branches": 104, "range_cm-1": [0, 380], "kinetic_energy_percent": {"O": 59, "Mo": 17, "Rb": 17}}, {"branches": 4, "range_cm-1": [405, 431], "kinetic_energy_percent": {"Li": 48, "O": 41}}, {"branches": 16, "range_cm-1": [441, 486], "kinetic_energy_percent": {"Li": 50, "O": 35}}, {"branches": 6, "range_cm-1": [785, 847], "kinetic_energy_percent": {"O": 85, "Mo": 12}}, {"branches": 12, "range_cm-1": [867, 908], "kinetic_energy_percent": {"O": 81, "Mo": 19}}, {"branches": 14, "range_cm-1": [916, 962], "kinetic_energy_percent": {"O": 91}}], "zero_point_energy_meV_per_atom": 66.6, "vibrational_free_energy_meV_per_atom": {"50 K": 66, "100 K": 62, "200 K": 47, "298 K": 24, "600 K": -82, "1000 K": -277}, "vibrational_entropy_J_per_K_mol_atoms": {"50 K": 4.2, "100 K": 9.8, "200 K": 19.0, "298 K": 25.9, "600 K": 40.6, "1000 K": 52.6}, "isochoric_heat_capacity_J_per_K_mol_atoms": {"50 K": 6.0, "100 K": 10.5, "200 K": 15.9, "298 K": 18.9, "600 K": 22.7, "1000 K": 24.1}, "isochoric_specific_heat_at_298_K_J_per_g_K": 0.501, "mean_on_site_force_constant_N_per_m": {"Rb": 29, "Li": 75, "Ga": 376, "Mo": 984, "O": 268}, "rms_displacement_along_one_axis_at_298_K_Å": {"Rb": 0.175, "Li": 0.149, "Ga": 0.133, "Mo": 0.137, "O": 0.168}, "rms_displacement_along_one_axis_at_0_K_Å": {"Rb": 0.058, "Li": 0.084, "Ga": 0.045, "Mo": 0.043, "O": 0.072}, "rms_displacement_by_axis_at_298_K_Å": {"Rb": {"c": 0.182, "perpendicular to c": 0.171}, "Li": {"c": 0.155, "perpendicular to c": 0.146}, "Ga": {"c": 0.116, "perpendicular to c": 0.14}, "Mo": {"c": 0.133, "perpendicular to c": 0.139}, "O": {"c": 0.167, "perpendicular to c": 0.169}}}, "structure": {"cell": {"a": 11.818, "c": 11.908}, "sites": [["Rb", "4a", 0, 0, 0], ["Rb", "8d", 0.3634, 0.25, 0.125], ["Li", "8d", 0.8756, 0.25, 0.125], ["Ga", "4b", 0, 0, 0.5], ["Mo", "16e", 0.1048, 0.1427, 0.2699], ["O", "16e", 0.0297, 0.6472, 0.0417], ["O", "16e", 0.0619, 0.6918, 0.4354], ["O", "16e", 0.0754, 0.6005, 0.6608], ["O", "16e", 0.1644, 0.2217, 0.9733]], "relaxed_in": "r²SCAN", "starting_structure": "a measured one from the Crystallography Open Database"}, "ground_state": {"method": "r²SCAN", "program": "dft", "energy_above_hull_meV_per_atom": 9, "magnetic_order": "none"}, "notes_on_the_results": {"notes": ["The optical frequencies at Γ are without the shift of the longitudinal modes, which takes none above the highest.", "The zone's boundary is listed only where a wave doubles the cell. The softest mode there has 38% of its kinetic energy on Rb, 30% on Mo and 27% on O."]}, "run_times": {"this_property": ["r²SCAN single point (52 atoms, 16 k-points): 74 s on 4 vCPUs (Intel Xeon).", "r²SCAN single point, 65 runs: from 10 s (52 atoms, 16 k-points) to 82 s (104 atoms, 2×2×2 k-mesh) on 16 vCPUs, summing to 23 min.", "r²SCAN DFPT permittivity and Born charges with their ground state (52 atoms, 16 k-points, further k-points of its own for the field's response): 57 s on 16 vCPUs (Intel Xeon).", "phonopy, phonon spectrum and thermal properties from given force constants (52 atoms): 8 s on 4 vCPUs (AMD EPYC).", "phonopy, phonon density of states from given force constants (52 atoms): 3 s on 4 vCPUs (AMD EPYC).", "phonopy, phonon dispersion from given force constants (52 atoms): 2 s on 4 vCPUs (AMD EPYC).", "Together these used 6.4 vCPU-hours."]}}